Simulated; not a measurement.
{"material": "amorphous Si₇₉Al₂₁ oxynitride with 32% N", "nominal_atomic_percent": {"Al": 7.97, "N": 19.85, "O": 42.18, "Si": 30.0}, "how_its_cells_were_made": "The learned potential PET-MAD-S 1.6 cooled 6 melts of about 100 atoms (starting temperature 4000 to 4300 K) at 87 to 95 K/ps, with its pressure corrected to DFT's, to 45% of their starting temperature, and then to 300 K in a few ps. VASP, in r²SCAN+rVV10 without spin, then relaxed each glass's atoms and volume at 0 K. Springs kept the hot anions from pairing. So fast a quench leaves more disorder than a real glass has, and the composition may really crystallise or unmix.", "cell": "Number 6 of 6. One cell's values scatter about the glass's.", "atoms_in_the_cell": {"Al": 8, "N": 20, "O": 42, "Si": 30}, "structure": {"method": "A learned potential's quench, last relaxed in r²SCAN+rVV10 by our DFT code.", "cubic_cell_side_angstrom": 10.716, "positions_angstrom": {"Al": [[0.41, 5.48, 8.03], [4.67, 3.64, 1.39], [7.32, 10.51, 10.62], [1.01, 10.13, 3.47], [6.47, 7.88, 5.26], [4.17, 9.12, 2.19], [9.75, 9.35, 0.91], [1.66, 6.82, 10.59]], "N": [[1.12, 4.76, 3.77], [5.68, 10.1, 2.38], [1.44, 5.31, 9.48], [10.64, 9.5, 7.58], [7.27, 7.24, 1.68], [6.47, 10.64, 8.93], [6.91, 1.28, 5.89], [4.92, 8.44, 8.55], [4.68, 1.27, 7.21], [4.3, 1.99, 2.29], [4.82, 4.4, 6.31], [2.22, 0.61, 0.96], [5.58, 6.36, 4.55], [1.85, 6.26, 1.65], [3.28, 3.74, 8.08], [8.01, 8.64, 7.99], [2.29, 9.02, 2.65], [5.87, 9.41, 6.29], [9.41, 5.99, 8.29], [7.12, 6.5, 6.47]], "O": [[7.38, 8.6, 3.96], [0.97, 8.59, 0.11], [6.01, 2.65, 9.13], [1.79, 0.59, 6.48], [1.95, 3.18, 1.97], [7.22, 6.33, 9.75], [0.62, 9.5, 4.97], [8.92, 0.72, 7.72], [4.88, 6.71, 0.02], [0.4, 7.27, 3.81], [3.9, 4.85, 2.71], [9.25, 5.63, 0.43], [3.54, 4.11, 0.13], [9.15, 10.02, 10.02], [6.11, 8.74, 10.71], [0.21, 10.22, 1.9], [0.7, 2.67, 5.57], [3.22, 2.61, 5.48], [4.67, 7.52, 2.42], [1.58, 5.02, 6.6], [8.08, 9.82, 1.49], [1.75, 2.52, 9.81], [9.84, 7.8, 1.61], [6.28, 3.83, 0.81], [10.09, 5.08, 5.41], [1.8, 0.02, 9.08], [2.51, 8.99, 7.19], [8.98, 2.1, 5.1], [1.89, 1.05, 3.72], [3.47, 6.64, 7.05], [3.57, 9.17, 0.49], [7.09, 4.01, 5.02], [6.77, 1.91, 3.33], [9.14, 5.68, 3.02], [8.97, 10.16, 5.51], [2.92, 6.8, 4.1], [9.59, 7.59, 6.07], [8.21, 3.81, 9.67], [2.9, 7.59, 9.47], [7.44, 1.5, 0.27], [4.75, 0.57, 4.54], [4.09, 1.11, 9.82]], "Si": [[8.56, 5.39, 9.69], [5.37, 1.2, 8.8], [2.5, 1.11, 10.05], [3.4, 5.07, 7.03], [5.45, 0.96, 3.07], [9.16, 9.91, 8.38], [8.84, 6.58, 1.69], [10.42, 5.81, 3.95], [1.94, 1.66, 5.33], [2.17, 4.74, 2.42], [7.39, 2.45, 4.74], [0.78, 4.24, 5.33], [4.46, 8.21, 10.18], [4.17, 2.85, 6.84], [6.33, 9.24, 7.95], [2.52, 3.96, 9.62], [7.02, 2.93, 10.39], [3.46, 7.96, 7.94], [10.13, 9.12, 5.95], [4.37, 6.36, 3.47], [6.45, 7.1, 0.23], [1.79, 9.65, 1.06], [6.22, 5.26, 5.66], [2.64, 1.72, 2.2], [8.52, 0.86, 6.14], [8.49, 7.09, 7.25], [5.52, 0.33, 5.96], [1.82, 7.35, 3.01], [1.48, 10.17, 7.61], [7.04, 8.92, 2.44]]}}, "density": {"method": "The volume that VASP's r²SCAN+rVV10 gave after the learned potential's quench.", "known_error": "It was 4% from the measured density (root mean square) in 45 oxide glasses and dense films.", "g_per_cm3": 2.71}, "thermal_conductivity": {"method": "Calculated by the harmonic theory of Allen and Feldman, in r²SCAN+rVV10 without spin, by our plane-wave PAW DFT code. That relaxed the cell's atoms again at its volume, to 0.003 eV/Å, and found its force constants by perturbation theory, at 500 eV and Γ. They were interpolated to 4×4×4 wavevectors, with the long-ranged forces of the Born charges. A mode's diffusivity sums its couplings to the others by the heat flux, and we gave that sum's delta function a Gaussian's standard deviation of 1.6 meV, which is four spacings of the lower half of the modes. The modes have Bose–Einstein statistics, and the structure is frozen at every temperature. Anharmonicity, the long free paths of sound waves, any electrons' heat and a film's interfaces are left out.", "known_error": "It usually reads low, and it failed its check on films. For about 55 bulk oxide glasses at room temperature, it gave a median 0.8 of the measured value, and 0.65 to 1.1 for eight in ten. About a quarter of those were measured as diffusivities, which we multiplied by our own heat capacities. For 19 oxide and nitride films the median was 0.8 too, but that range was 0.5 to 1.6, and it predicted the changes between one laboratory's films no better than assuming none. In–Zn and In–Ga–Zn oxides read 0.45 to 0.75, and no oxide of Hf or Zr could be checked. Other temperatures are nearly unchecked, and the cold values can be much lower still, as Si₃N₄'s was at 100 K.", "at_300_k_w_per_m_k": 1.1, "along_x_y_and_z_at_300_k_w_per_m_k": [0.957, 1.23, 1.12], "by_temperature_w_per_m_k": {"100 K": 0.457, "150 K": 0.697, "200 K": 0.873, "250 K": 1.0, "300 K": 1.1, "400 K": 1.23, "500 K": 1.32, "600 K": 1.37}}, "dielectric_response": {"method": "Perturbation theory in r²SCAN+rVV10 by our DFT code, on a shifted 2×2×2 mesh, with the ions' part from the harmonic modes at Γ. One soft mode can dominate that part in a cell.", "known_error": "These weren't themselves checked against measurements. In 356 oxide cells both constants were a median 2% above those of a method in VASP, whose static constant erred by about 25% against measured oxides. That one was 1.6 to 1.8 times too high for five of nine films with much La or Zr, and only 0.4 to 0.6 of the four highest measured constants, those of Nb₂O₅, SrTa₂O₆, LaLuO₃ and a bismuth borate.", "electronic_dielectric_constant": 2.88, "static_dielectric_constant": 6.36, "mean_born_charges_e": {"Al": 2.73, "N": -2.13, "O": -1.79, "Si": 3.19}}, "run_times": ["r²SCAN+rVV10 relaxation, perturbation theory with a field and Allen–Feldman sums in our DFT code (100 atoms): 376 s on 16 vCPUs (AMD EPYC)."]}